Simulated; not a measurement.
{"formula": "CaScGa", "space_group": "Pnma", "property": "Bader charges", "method": {"name": "r²SCAN, with Bader's analysis of the density", "program": "our DFT code", "known_error": "In our tests on over 100 crystals, our DFT code's and VASP's mean charges of an element differed by 0.01 e in the median, and by about 0.3 e at most, in perchlorates, where our DFT code's match a calculation with all the electrons."}, "notes": ["A Bader charge is not an oxidation state: in a salt it's usually smaller, and in an alloy it also counts how the atoms share the space.", "Our own script averages the atoms' charges, and gives any maximum of the density on a bond between two like atoms of a non-metal or metalloid to those atoms.", "The remaining notes are on the crystal's structure and ground state.", "In an intermetallic compound, boride, carbide or silicide of a transition metal, the gap in r²SCAN can be too wide as well as too narrow."], "structure": {"cell": {"a": 7.675, "b": 4.739, "c": 8.21}, "sites": [["Ca", "4c", 0.0169, 0.25, 0.1831], ["Sc", "4c", 0.1511, 0.25, 0.5801], ["Ga", "4c", 0.2866, 0.25, 0.9026]], "relaxed_in": "r²SCAN", "starting_structure": "a calculated one from the Alexandria database"}, "values": {"mean_charges_e": {"Ca": 1.3, "Sc": 1.32, "Ga": -2.62}, "mean_basin_volumes_Å3": {"Ca": 15.9, "Sc": 15.2, "Ga": 43.6}}, "ground_state": {"method": "r²SCAN", "program": "our DFT code", "energy_above_hull_meV_per_atom": 32, "magnetic_order": "none"}, "run_times": {"this_property": ["Our DFT code, r²SCAN single point with Bader charges (12 atoms, 128 k-points): 26 s on 4 vCPUs (AMD EPYC)."]}}